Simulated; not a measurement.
{"formula": "In2O(PO4)", "space_group": "P-1", "property": "point defect", "of": {"defect": "O vacancy", "site": ["O", "2i", 0.2559, 0.9865, 0.0359]}, "method": {"name": "HSE06 supercell at one k-point, with the atoms held where r²SCAN left them after a search in PBEsol, and corrected for its size", "program": "VASP 6.6.1, with our DFT code for the band gap and the permittivities, and pydefect 0.10.1 for the correction", "known_error": "Seven anion vacancies' levels were 0.5 eV from measured ones on average."}, "notes": ["The remaining notes are on the crystal's structure and ground state.", "The gap in r²SCAN is typically 20 to 30% too narrow, by our tests."], "caution": "Some of these results are doubtful; see the notes after them.", "structure": {"cell": {"a": 5.259, "b": 6.368, "c": 6.832, "alpha": 107.64, "beta": 109.26, "gamma": 95.76}, "sites": [["In", "2i", 0.0693, 0.2878, 0.0127], ["In", "2i", 0.3332, 0.8689, 0.7297], ["P", "2i", 0.334, 0.3195, 0.6042], ["O", "2i", 0.1014, 0.3064, 0.3896], ["O", "2i", 0.2085, 0.1752, 0.7112], ["O", "2i", 0.2559, 0.9865, 0.0359], ["O", "2i", 0.4216, 0.7674, 0.4375], ["O", "2i", 0.4434, 0.5639, 0.7749]], "relaxed_in": "r²SCAN", "starting_structure": "a measured one from the Crystallography Open Database"}, "values": {"host_band_gap_eV": 3.35, "stable_charges": [2, 0], "further_charges_may_be_stable": true, "transition_levels": [{"charges": "+2/0", "above_valence_band_eV": 1.92, "below_conduction_band_eV": 1.43}]}, "ground_state": {"method": "r²SCAN", "program": "our DFT code", "energy_above_hull_meV_per_atom": 0, "magnetic_order": "none"}, "notes_on_the_results": {"notes": ["Charges from +2 to −2 were calculated, in a supercell of 80 atoms whose images lie 10.5 Å apart. There, at one mean-value k-point, away from Γ, VASP relaxed 13 defect structures with PBEsol, and then, with r²SCAN, the best at each charge that the defect held. A relaxation stops, often at its first step in the second functional, once it is predicted to gain under 4 meV more in the first or 8 meV in the second, and that gain is counted. One that runs out of steps may have up to 50 meV left. The size correction (after Kumagai and Oba) uses a static permittivity of 11.3 to 13.2 by axis. Of three sites it is on the one that is lowest at a charge of 0, by 0.23 and 0.47 eV in PBEsol. Its other charges were started only there, and on another site its levels may differ. Of the five sites that O has, only three were calculated.", "VASP then ran HSE06 on three of the defect's structures and on the perfect cell, with the atoms held. Those are the states that were stable in r²SCAN or might become so, and the hybrid hasn't tested any other charge. The valence-band top is the perfect cell's highest level, moved by r²SCAN's step from its k-point to the true top, and the gap of 3.3 eV is HSE06's by our DFT code.", "As the Fermi level rises through the gap, the defect's charge seems to go from +2 to 0. (+2/0) lies 1.92 eV above the valence-band top and 1.43 eV below the conduction-band bottom. It takes more than one electron at once (negative U), and there the charge +1 lies 0.17 eV higher. No negative state was found to be stable in the gap.", "Counting from the valence-band top, the study from r²SCAN's energies, in the same gap, has (+2/0) at 1.87 eV.", "At a charge of 0, its 4 nearest In (at first 2.12 to 2.26 Å away) move by up to 0.3 Å outwards and 0.6 Å inwards. At a charge of +2, its 4 nearest In (at first 2.12 to 2.26 Å away) move about 0.25 Å outwards.", "The study in r²SCAN has these doubts, which the hybrid hasn't tested. A separate search, for the crystal's doping limits, found this defect lower, with a formation energy at the valence-band top of −3.54 eV at a charge of +4, though perhaps on another site. So a stable charge or a level may be missing or wrong here.", "HSE06 often makes so wide a gap too narrow, by a few tenths of an eV or, in the widest, by over 2 eV, so levels may lie further from one edge or both than is given, and one just inside the true gap may be missed."]}, "run_times": {"this_property": ["Our DFT code, r²SCAN single point (16 atoms, 48 k-points): 12 s on 4 vCPUs (AMD EPYC).", "Our DFT code, HSE06 single point with band energies (16 atoms, 48 k-points, bands at 2 k-points): 2.2 min on 16 vCPUs (AMD EPYC).", "Our DFT code, r²SCAN single point with band energies (16 atoms, 120 k-points, bands at 4 k-points): 8 s on 16 vCPUs (AMD EPYC).", "Our DFT code, r²SCAN DFPT Γ-point phonons, permittivity and Born charges with their ground state (16 atoms, 80 k-points, further k-points of its own for the field's response): 50 s on 16 vCPUs (AMD EPYC).", "pydefect, finite-size charge corrections, 13 runs: 2 to 3 s each on 4 vCPUs, summing to 31 s.", "Its runs, timed or not, include those on the perfect crystal, and the semilocal search for the defect's structures."]}}